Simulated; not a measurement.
{"formula": "Ni2MnRhO6", "space_group": "R3", "property": "relaxed structure and formation energy", "method": {"name": "r²SCAN+U (U = 2.4 eV on Ni and 1.7 eV on Mn)", "program": "dft", "known_error": "On oxides and halides with a U in our tests, it missed measured formation enthalpies by 0.03 eV per atom and volumes by 1% on average. Its competing phases and elements may have used any of our builds. Put on one zero, their energies agreed within 0.13 meV per atom in nine of ten, but about one magnetic run in fifty ended in another state."}, "notes": ["A learned potential took the relaxation's first steps, and DFT finished it. No distortion of lower symmetry was looked for, except any that an order of spins or orbitals brings, so the crystal may be unstable against one.", "The hull is built from a list of measured and predicted phases of these elements, in the same method. Most of those were relaxed by a learned potential and then loosely by DFT, which in a few left the potential's cell as it was.", "The energies of the metals with a U, and of O₂, F₂ and Cl₂, each have a shift that is fitted to measured formation enthalpies.", "The states at the Fermi level are averaged over about 0.1 eV.", "A label such as Ni1 counts that element's sites, in the structure's order.", "The formation energy is relative to Ni's fitted energy, Mn's fitted energy, fcc Rh and O₂'s fitted energy.", "Our list of phases has no other structure of this formula, so none was compared.", "The calculation leaves out spin–orbit coupling, which is strong on Rh, and can change or remove the moments, and with them the order and any gap.", "r²SCAN+U can choose the wrong magnetic order, or give one to a crystal that really has none."], "caution": "Some of these results are doubtful; see the notes after them.", "values": {"formation_energy_eV_per_atom": -1.304, "energy_above_hull_meV_per_atom": 87, "band_gap_eV": 0.0, "states_at_fermi_level_per_eV_per_atom": 0.42, "unenhanced_sommerfeld_coefficient_mJ_per_K2_per_mol_of_atoms": 0.98, "density_g_per_cm3": 6.31, "volume_Å3_per_atom": 9.76, "magnetic_order": "ferrimagnetic", "kind_of_order_is_decided_in_this_method": true, "net_moment_μB_per_formula_unit": 6.0, "dimensions_of_bonding": 3, "is_polar": true, "nearest_neighbours_Å": {"Mn–O": 1.91, "Ni–O": 1.98, "Rh–O": 1.98}, "neighbours": {"Ni1": "6 O (3 at 2.00 and 3 at 2.05 Å) [NiO₆ octahedron, angles 79 to 102°]", "Ni2": "6 O (3 at 1.98 and 3 at 2.07 Å) [NiO₆ octahedron, angles 81 to 103°]", "Mn": "6 O (3 at 1.91 and 3 at 1.99 Å) [MnO₆ octahedron, angles 82 to 99°]", "Rh": "6 O (3 at 1.98 and 3 at 2.04 Å) [RhO₆ octahedron, angles 83 to 98°]", "O1": "1 Mn at 1.91 Å, 2 Ni at 2.00 and 2.07 Å and 1 Rh at 2.04 Å", "O2": "1 Rh at 1.98 Å, 2 Ni at 1.98 and 2.05 Å and 1 Mn at 1.99 Å"}, "shortest_distances_of_other_pairs_Å": {"Ni–Rh": 2.69, "Ni–Mn": 2.69, "Mn–Rh": 3.65, "Ni–Ni": 3.65}, "lowest_mixture_of_other_formulas": [{"formula": "NiMnO3", "space_group": "R-3", "share_of_atoms": 0.5, "formation_energy_eV_per_atom": -1.655, "structure_is_from": "the Materials Project"}, {"formula": "RhO2", "space_group": "P4_2/mnm", "share_of_atoms": 0.3, "formation_energy_eV_per_atom": -1.055, "structure_is_from": "the Materials Project"}, {"formula": "NiO", "space_group": "Fm-3m", "share_of_atoms": 0.2, "formation_energy_eV_per_atom": -1.234, "structure_is_from": "the Materials Project"}], "energy_above_that_mixture_meV_per_atom": 87}, "structure": {"cell": {"a": 5.004, "c": 13.506}, "sites": [["Ni", "3a", 0, 0, 0], ["Ni", "3a", 0, 0, 0.4989], ["Mn", "3a", 0, 0, 0.1995], ["Rh", "3a", 0, 0, 0.6983], ["O", "9b", 0.032, 0.6834, 0.2674], ["O", "9b", 0.0379, 0.3614, 0.77]], "relaxed_in": "r²SCAN+U (U = 2.4 eV on Ni and 1.7 eV on Mn)", "before_relaxation": {"source": "a calculated one from the Alexandria database", "space_group": "R3", "cell": {"a": 5.087, "c": 13.704}, "sites": [["Ni", "3a", 0, 0, 0], ["Ni", "3a", 0, 0, 0.4985], ["Mn", "3a", 0, 0, 0.201], ["Rh", "3a", 0, 0, 0.6987], ["O", "9b", 0.0334, 0.6793, 0.2684], ["O", "9b", 0.0365, 0.3586, 0.7696]]}}, "notes_on_the_results": {"notes": ["Through its 6 O, Ni1 shares a face with 1 Mn, edges with 3 Rh, and corners with 6 Ni (Ni–O–Ni 129 to 130°) and 3 Mn. Through its 6 O, Ni2 shares a face with 1 Rh, edges with 3 Mn, and corners with 6 Ni (Ni–O–Ni 129 to 130°) and 3 Rh. Through its 6 O, Mn shares a face with 1 Ni, edges with 3 Ni, and corners with 3 Ni and 6 Rh. Through its 6 O, Rh shares a face with 1 Ni, edges with 3 Ni, and corners with 3 Ni and 6 Mn.", "Occupations of the d shells' natural orbitals, out of 1 for each spin, with U = 1.7 eV on Mn and 2.4 eV on Ni: Ni1, majority 1.00, 0.99 × 2, 0.97 × 2 and minority 0.99 × 3, 0.17 × 2; Ni2, majority 0.99 × 3, 0.96 × 2 and minority 0.99 × 3, 0.18 × 2; Mn, majority 0.99 × 3, 0.58 × 2 and minority 0.27 × 2, 0.10, 0.09 × 2.", "The electrons with a U may settle in several states, and this is the lowest that a search found in this cell.", "The crystal comes out as a metal with its U, which suits insulators: a U favours moments, and an order of charges or orbitals that would open a gap can be missed."]}, "run_times": {"relaxation_and_ground_state": ["The learned potential PET-OMat, first guess at the structure, which DFT may not use (10 atoms): 18 s on 4 vCPUs (AMD EPYC).", "r²SCAN+U single point, 2 runs (10 atoms, spin-polarised): 37 s (98 k-points) and 68 s (320 k-points, light settings) on 4 vCPUs (AMD EPYC).", "r²SCAN+U search for the lowest filling of the orbitals, 2 runs (10 atoms, 3×3×3 k-mesh, spin-polarised, light settings): 13 to 22 s each on 4 vCPUs (AMD EPYC).", "r²SCAN+U single point, 21 runs (10 atoms): from 8 s (4×4×4 k-mesh, spin-polarised, light settings) to 39 s (320 k-points, spin-polarised, light settings) on 4 vCPUs (AMD EPYC), summing to 7.5 min.", "r²SCAN+U single point, 28 runs (spin-polarised): from 12 s (20 atoms, 196 k-points, light settings) to 2.4 min (20 atoms, 500 k-points) on 16 vCPUs (AMD EPYC), summing to 13 min.", "r²SCAN+U relaxation, 4 runs (spin-polarised): from 19 s (10 atoms, 432 k-points, 6 steps) to 68 s (20 atoms, 200 k-points, 5 steps) on 16 vCPUs (AMD EPYC), summing to 2.2 min.", "r²SCAN+U single point with band energies, 2 runs (10 atoms, 10×10×10 k-mesh, spin-polarised): 24 s (bands at 59 k-points) and 39 s (bands at 391 k-points) on 16 vCPUs (AMD EPYC).", "Together these used 5.0 vCPU-hours."]}}